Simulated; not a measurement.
{"material": "HfO2 with Zr on 50% of the cation sites, stress-free", "series": ["HfO2 with n Zr on cation sites, in a cell of 32 formula units, stress-free: the number n changes", "HfO2 with 16 Zr on cation sites, in a cell of 32 formula units, stress-free: the dopants' arrangement changes"], "method": "Plane-wave PAW DFT in our DFT code, with static nuclei, in a neutral periodic cell of 32 formula units, Hf16Zr16O64. Structures were searched with the learned potential PET-MAD, which also proposed the steps, and relaxed on r²SCAN+rVV10's forces at the k-point (¼, ¼, ¼). Values in r²SCAN, PBEsol and LDA are each relaxed again in that functional, on its own lattice, and HSE06's are single points on the r²SCAN+rVV10 structures. Energies, gaps and charges are taken on four k-points that include Γ, after a search for lower electronic states, which also tries spin in the main method, and in the others if the gap is narrow. A gap is between the last filled and the first empty level there, a defect's included. The smooth cutoff is centred at 570 eV, or 510 eV in HSE06. The cell's edges are free and its angles held, but for the monoclinic phase's own. The polar phase's long axis is a, its polar and spacer layers alternate along b, and its polar axis is c. Space groups are those of the pure oxides. Each phase was tested for a plateau by relaxing its atoms further, towards 0.001 eV/Å, and then its cell if they moved, and any fall of over 0.5 meV per formula unit was kept. The cations are in one fixed quasi-random arrangement. Coordinations are Hoppe's effective ones, with their weighted bond lengths. The search for the tetragonal phase leans against forms in which Hf and Zr lose their eighth bond, and of two searches for a sevenfold phase, one that keeps it whole is preferred to one that half collapses. Two cells' levels are lined up by the mean electrostatic potential at their O atoms. There is no vibrational, surface or interface energy.", "known_errors": ["The checks against measurements give mean differences, for r²SCAN+rVV10 unless another method is named. Our marks were set beforehand. A value's is in brackets, and changes between compositions or stresses have to be within 50% of their size, with 80% going the right way.", "The polar phase's lattice constants, against measured ones of HfO2 with Ce, Y or Zr and of ZrO2: 0.6% off on 16 values (mark 1%). This met our marks.", "The HSE06 gap, against a film of Hf0.5Zr0.5O2: 6% too high on 1 value (mark 10%). This met our marks.", "The tetragonal phase's energy over the monoclinic's at 0 K, against the heats of that change in hot HfO2 and ZrO2: 28% too high on 2 values (mark 30%); the change is 98% off. This missed our marks.", "Whether the dopants with which one lab found a high remanent polarisation (Y, La, Sr, Ba, Nd, Sm and Er) favour polar over monoclinic HfO2, at 6.25%, more than those with a low one (Al, Ga, In, Mg, Co and Ni): 42 of 42 pairs go the right way. This met our marks. The order within either group wasn't tested.", "Which way HfO2's phases move with more Y, Sr, Ba, Mg or Ce, against experiment: 5 of 6 go the right way. This met our marks. The wrong one is Mg's.", "Other dopants weren't checked, nor the effects of vacancies or strain.", "VASP's r²SCAN+rVV10 differs by 6% on 23 energies (of 36 meV per formula unit on average).", "In undoped crystals, on 33 energies (of 47 meV per formula unit on average), the differences from the RPA are 6% for r²SCAN+rVV10, 33% for r²SCAN, 13% for PBEsol, 35% for LDA and 50% for HSE06.", "A doped cell's stress-free phases are searched twice, the second time harder. So a lower form may remain.", "Another quasi-random arrangement of the dopants changed 84 energies between phases by 24% on average, and 28 meV per formula unit at most."], "energy_over_the_polar_phase_meV_per_formula_unit": {"monoclinic (P2₁/c)": {"r²SCAN+rVV10": -38.9, "r²SCAN": -55.8, "PBEsol": -56.5, "LDA": -44.2, "HSE06": -65.6, "methods_agree_on_the_sign": "yes"}, "antipolar orthorhombic (Pbca)": {"r²SCAN+rVV10": -16.8, "r²SCAN": -13.0, "PBEsol": -13.9, "LDA": -15.9, "HSE06": -10.5, "methods_agree_on_the_sign": "yes"}, "tetragonal (P4₂/nmc)": {"r²SCAN+rVV10": 53.8, "r²SCAN": 56.3, "PBEsol": 50.4, "LDA": 39.1, "HSE06": 54.1, "methods_agree_on_the_sign": "yes"}, "non-polar orthorhombic (Pbcn)": {"r²SCAN+rVV10": 89.0, "r²SCAN": 47.0, "PBEsol": 85.9, "LDA": 144.3, "HSE06": 19.5, "methods_agree_on_the_sign": "yes"}}, "lowest_of_these": {"r²SCAN+rVV10": "monoclinic", "r²SCAN": "monoclinic", "PBEsol": "monoclinic", "LDA": "monoclinic", "HSE06": "monoclinic"}, "r²SCAN+rVV10_over_the_polar_phase_in_two_other_quasi_random_arrangements_searched_once_meV_per_formula_unit": [{"monoclinic": -39.2, "antipolar": -16.7, "tetragonal": 54.0, "Pbcn": 89.2}, {"monoclinic": -39.2, "antipolar": -16.7, "tetragonal": 54.0, "Pbcn": 88.8}], "changes": {"from": "HfO2, stress-free", "the monoclinic (P2₁/c) phase's energy over the polar phase's, in meV per formula unit": {"r²SCAN+rVV10": 5.3, "r²SCAN": 5.9, "PBEsol": 4.3, "LDA": 5.4, "HSE06": 3.7, "methods_agree_on_the_sign": "yes"}, "the antipolar orthorhombic (Pbca) phase's energy over the polar phase's, in meV per formula unit": {"r²SCAN+rVV10": 3.0, "r²SCAN": 3.0, "PBEsol": 2.8, "LDA": 2.7, "HSE06": 2.9, "methods_agree_on_the_sign": "yes"}, "the tetragonal (P4₂/nmc) phase's energy over the polar phase's, in meV per formula unit": {"r²SCAN+rVV10": -27.5, "r²SCAN": -26.4, "PBEsol": -24.9, "LDA": -29.2, "HSE06": -23.1, "methods_agree_on_the_sign": "yes"}, "the non-polar orthorhombic (Pbcn) phase's energy over the polar phase's, in meV per formula unit": {"r²SCAN+rVV10": 23.1, "r²SCAN": 26.6, "PBEsol": 23.3, "LDA": 21.3, "HSE06": 23.6, "methods_agree_on_the_sign": "yes"}, "the polar phase's gap, in eV": {"r²SCAN+rVV10": -0.4, "r²SCAN": -0.41, "PBEsol": -0.35, "LDA": -0.31, "HSE06": -0.42, "methods_agree_on_the_sign": "yes"}, "the polar phase's last filled and first empty levels, in eV": {"HSE06": [0.01, -0.41]}}, "phases": {"polar orthorhombic (Pca2₁)": {"search": "PET-MAD relaxed 3 starts, of which 3 kept this phase, and r²SCAN+rVV10 refined 2.", "r²SCAN+rVV10": {"a_b_c_A": [5.25, 5.04, 5.063], "volume_per_cation_site_A3": 33.49, "by_element": {"Zr": {"coordination": 6.8, "bond_A": 2.145, "bader_charge_e": 2.69}, "Hf": {"coordination": 6.8, "bond_A": 2.133, "bader_charge_e": 2.73}, "O": {"coordination": 3.4, "bond_A": 2.138, "bader_charge_e": -1.36}}, "mean_anion_shifts_from_fluorite_A": {"tetragonal_along_a": 0.354, "polar_along_c": 0.287, "antipolar_along_c": 0.283}, "rms_shift_from_the_pure_phase_A": 0.03}, "r²SCAN": {"a_b_c_A": [5.267, 5.051, 5.078]}, "PBEsol": {"a_b_c_A": [5.242, 5.034, 5.056]}, "LDA": {"a_b_c_A": [5.198, 4.997, 5.014]}, "gap_eV": {"r²SCAN+rVV10": 4.58, "r²SCAN": 4.57, "PBEsol": 4.03, "LDA": 4.06, "HSE06": 5.72}}, "monoclinic (P2₁/c)": {"search": "PET-MAD relaxed 3 starts, of which 3 kept this phase, and r²SCAN+rVV10 refined 2.", "r²SCAN+rVV10": {"a_b_c_A": [5.275, 5.109, 5.208], "angles_deg": [90.0, 90.0, 99.2], "volume_per_cation_site_A3": 34.63, "by_element": {"Zr": {"coordination": 6.7, "bond_A": 2.14, "bader_charge_e": 2.68}, "Hf": {"coordination": 6.7, "bond_A": 2.129, "bader_charge_e": 2.72}, "O": {"coordination": 3.4, "bond_A": 2.135, "bader_charge_e": -1.35}}}, "r²SCAN": {"a_b_c_A": [5.312, 5.133, 5.203], "angles_deg": [90.0, 90.0, 99.4]}, "PBEsol": {"a_b_c_A": [5.283, 5.112, 5.194], "angles_deg": [90.0, 90.0, 99.6]}, "LDA": {"a_b_c_A": [5.228, 5.067, 5.161], "angles_deg": [90.0, 90.0, 99.5]}, "gap_eV": {"r²SCAN+rVV10": 4.29, "r²SCAN": 4.29, "PBEsol": 3.71, "LDA": 3.72, "HSE06": 5.39}, "last_filled_and_first_empty_levels'_shifts_from_the_polar_phase_eV": {"HSE06": [0.02, -0.31]}}, "antipolar orthorhombic (Pbca)": {"search": "PET-MAD relaxed 3 starts, of which 3 kept this phase, and r²SCAN+rVV10 refined 2.", "r²SCAN+rVV10": {"a_b_c_A": [5.239, 5.012, 5.065], "volume_per_cation_site_A3": 33.26, "by_element": {"Zr": {"coordination": 6.8, "bond_A": 2.148, "bader_charge_e": 2.69}, "Hf": {"coordination": 6.9, "bond_A": 2.136, "bader_charge_e": 2.73}, "O": {"coordination": 3.5, "bond_A": 2.14, "bader_charge_e": -1.36}}}, "r²SCAN": {"a_b_c_A": [5.249, 5.026, 5.08]}, "PBEsol": {"a_b_c_A": [5.233, 5.006, 5.058]}, "LDA": {"a_b_c_A": [5.194, 4.968, 5.016]}, "gap_eV": {"r²SCAN+rVV10": 4.52, "r²SCAN": 4.5, "PBEsol": 3.96, "LDA": 3.99, "HSE06": 5.65}, "last_filled_and_first_empty_levels'_shifts_from_the_polar_phase_eV": {"HSE06": [-0.13, -0.19]}}, "tetragonal (P4₂/nmc)": {"search": "PET-MAD relaxed 3 starts, of which 3 kept this phase, and r²SCAN+rVV10 refined 2.", "r²SCAN+rVV10": {"a_b_c_A": [5.19, 5.064, 5.064], "volume_per_cation_site_A3": 33.27, "by_element": {"Zr": {"coordination": 6.7, "bond_A": 2.153, "bader_charge_e": 2.7}, "Hf": {"coordination": 6.6, "bond_A": 2.141, "bader_charge_e": 2.74}, "O": {"coordination": 3.3, "bond_A": 2.147, "bader_charge_e": -1.36}}, "rms_shift_from_the_pure_phase_A": 0.01, "share_of_Hf_and_Zr_with_eight_bonds_of_those_that_vacancies_allow": 1}, "r²SCAN": {"a_b_c_A": [5.213, 5.075, 5.075]}, "PBEsol": {"a_b_c_A": [5.173, 5.057, 5.057]}, "LDA": {"a_b_c_A": [5.107, 5.017, 5.017]}, "gap_eV": {"r²SCAN+rVV10": 4.83, "r²SCAN": 4.83, "PBEsol": 4.23, "LDA": 4.16, "HSE06": 5.95}, "last_filled_and_first_empty_levels'_shifts_from_the_polar_phase_eV": {"HSE06": [-0.2, 0.03]}}, "non-polar orthorhombic (Pbcn)": {"search": "PET-MAD relaxed 3 starts, of which 3 kept this phase, and r²SCAN+rVV10 refined 2.", "r²SCAN+rVV10": {"a_b_c_A": [5.695, 4.951, 5.205], "volume_per_cation_site_A3": 36.69, "by_element": {"Zr": {"coordination": 5.8, "bond_A": 2.095, "bader_charge_e": 2.71}, "Hf": {"coordination": 5.8, "bond_A": 2.082, "bader_charge_e": 2.74}, "O": {"coordination": 2.9, "bond_A": 2.088, "bader_charge_e": -1.36}}}, "r²SCAN": {"a_b_c_A": [5.734, 4.945, 5.229]}, "PBEsol": {"a_b_c_A": [5.698, 4.944, 5.2]}, "LDA": {"a_b_c_A": [5.596, 4.941, 5.136]}, "gap_eV": {"r²SCAN+rVV10": 5.16, "r²SCAN": 5.1, "PBEsol": 4.58, "LDA": 4.68, "HSE06": 6.3}, "last_filled_and_first_empty_levels'_shifts_from_the_polar_phase_eV": {"HSE06": [-0.43, 0.15]}}}, "r²SCAN+rVV10_structure_of_the_polar_phase": {"cell_A": [[10.501, 0.0, 0.0], [0.0, 10.08, 0.0], [0.0, 0.0, 10.126]], "fractional_positions": {"Zr": "0.0162 0.0083 0.0004; 0.0155 0.0085 0.4994; 0.9848 0.2414 0.2498; 0.0161 0.5083 0.5004; 0.9847 0.7418 0.7502; 0.2347 0.0088 0.7497; 0.2343 0.5087 0.2496; 0.4840 0.2407 0.2493; 0.5147 0.5085 0.9996; 0.5153 0.5078 0.5004; 0.4844 0.7420 0.7497; 0.7659 0.2414 0.9993; 0.7344 0.5085 0.2501; 0.7349 0.5081 0.7500; 0.7652 0.7419 0.0005; 0.7651 0.7422 0.5000", "Hf": "0.9842 0.2412 0.7503; 0.0164 0.5093 0.9997; 0.9841 0.7411 0.2503; 0.2342 0.0081 0.2506; 0.2658 0.2409 0.9996; 0.2661 0.2407 0.5004; 0.2338 0.5085 0.7507; 0.2665 0.7416 0.0009; 0.2663 0.7412 0.4999; 0.5160 0.0088 0.0001; 0.5160 0.0092 0.4994; 0.4833 0.2411 0.7498; 0.4839 0.7419 0.2507; 0.7337 0.0088 0.2498; 0.7333 0.0099 0.7496; 0.7663 0.2405 0.5001", "O": "0.1348 0.1443 0.1255; 0.1180 0.1445 0.3756; 0.1331 0.1466 0.6258; 0.1170 0.1461 0.8758; 0.0648 0.4116 0.1803; 0.1837 0.4093 0.4310; 0.0663 0.4110 0.6834; 0.1844 0.4107 0.9321; 0.1330 0.6459 0.1251; 0.1168 0.6457 0.3756; 0.1350 0.6445 0.6255; 0.1173 0.6442 0.8760; 0.0668 0.9106 0.1835; 0.1851 0.9103 0.4316; 0.0656 0.9118 0.6818; 0.1841 0.9098 0.9316; 0.3828 0.1042 0.1246; 0.3665 0.1043 0.3755; 0.3840 0.1063 0.6243; 0.3671 0.1057 0.8754; 0.3154 0.3393 0.1791; 0.4326 0.3388 0.4310; 0.3161 0.3398 0.6809; 0.4337 0.3385 0.9304; 0.3835 0.6072 0.1256; 0.3662 0.6067 0.3753; 0.3825 0.6053 0.6258; 0.3653 0.6061 0.8755; 0.3165 0.8398 0.1816; 0.4346 0.8397 0.4313; 0.3157 0.8399 0.6796; 0.4333 0.8404 0.9317; 0.6332 0.1430 0.1246; 0.6169 0.1443 0.3752; 0.6331 0.1454 0.6247; 0.6156 0.1443 0.8742; 0.5652 0.4105 0.1816; 0.6840 0.4096 0.4325; 0.5657 0.4098 0.6829; 0.6841 0.4110 0.9324; 0.6327 0.6452 0.1265; 0.6158 0.6448 0.3755; 0.6333 0.6443 0.6258; 0.6163 0.6447 0.8758; 0.5667 0.9099 0.1802; 0.6837 0.9117 0.4303; 0.5660 0.9117 0.6795; 0.6836 0.9116 0.9298; 0.8829 0.1046 0.1257; 0.8656 0.1052 0.3750; 0.8827 0.1060 0.6254; 0.8667 0.1055 0.8739; 0.8155 0.3388 0.1816; 0.9335 0.3385 0.4321; 0.8167 0.3388 0.6807; 0.9346 0.3401 0.9304; 0.8845 0.6056 0.1254; 0.8669 0.6060 0.3752; 0.8836 0.6063 0.6257; 0.8673 0.6050 0.8764; 0.8169 0.8399 0.1831; 0.9348 0.8389 0.4309; 0.8157 0.8411 0.6820; 0.9341 0.8392 0.9324"}}, "run_times": ["one phase's search with PET-MAD, and its r²SCAN+rVV10 relaxations in our DFT code, 3 runs (96 atoms): 66 to 90 s each on 4 vCPUs (AMD EPYC).", "one phase's search with PET-MAD, and its r²SCAN+rVV10 relaxations in our DFT code, 17 runs (96 atoms): 46 to 207 s each on 8 vCPUs (AMD EPYC, Intel Xeon).", "tighter r²SCAN+rVV10 relaxations of the phases in our DFT code, 15 runs (96 atoms): 52 to 249 s each on 8 vCPUs (Intel Xeon).", "r²SCAN+rVV10 single points in our DFT code, with a search for lower electronic states and Bader charges (96 atoms): 1,760 s on 8 vCPUs (AMD EPYC).", "the phases, bands and saddle relaxed again in r²SCAN, in our DFT code, with steps from PET-MAD (96 atoms): 1,605 s on 8 vCPUs (Intel Xeon).", "tighter r²SCAN relaxations of the phases in our DFT code (96 atoms): 1,333 s on 8 vCPUs (Intel Xeon).", "r²SCAN single points in our DFT code, with a search for lower electronic states (96 atoms): 1,085 s on 8 vCPUs (Intel Xeon).", "the phases, bands and saddle relaxed again in PBEsol, in our DFT code, with steps from PET-MAD (96 atoms): 1,072 s on 8 vCPUs (Intel Xeon).", "tighter PBEsol relaxations of the phases in our DFT code (96 atoms): 437 s on 8 vCPUs (Intel Xeon).", "PBEsol single points in our DFT code, with a search for lower electronic states (96 atoms): 137 s on 8 vCPUs (AMD EPYC).", "the phases, bands and saddle relaxed again in LDA, in our DFT code, with steps from PET-MAD (96 atoms): 1,323 s on 8 vCPUs (Intel Xeon).", "tighter LDA relaxations of the phases in our DFT code (96 atoms): 641 s on 8 vCPUs (Intel Xeon).", "LDA single points in our DFT code, with a search for lower electronic states (96 atoms): 646 s on 8 vCPUs (Intel Xeon).", "HSE06 single points in our DFT code, with a search for lower electronic states (96 atoms): 4,823 s on 16 vCPUs (Intel Xeon).", "r²SCAN+rVV10 single points in our DFT code, with a search for lower electronic states, 3 runs (96 atoms): 175 to 464 s each on 8 vCPUs (Intel Xeon).", "HSE06 single points in our DFT code, with a search for lower electronic states (96 atoms): 75 s on one H100."]}